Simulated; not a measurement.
{"formula": "Cu3PS4", "space_group": "Pmn2_1", "property": "Seebeck coefficient against doping and temperature", "of": {"carriers": "holes"}, "method": {"name": "Boltzmann equation at a constant relaxation time, on HSE06's bands with spin–orbit coupling, as our own script fitted them to its levels and r²SCAN's", "program": "The DFT code and BoltzTraP2 26.3.1", "known_error": "In our only tests with gaps over 1 eV in r²SCAN, on three oxides and TiCoSb, whose gaps reach 2.2 eV, it fell short of all 14 measured coefficients, typically by a third."}, "notes": ["BoltzTraP2 interpolated the bands from 279 k-points that symmetry leaves distinct, and misses further points near the edges by about 2 meV.", "Each mass is that of one parabolic band with as many holes and the same conductivity or Seebeck coefficient.", "The values without an axis are for grains of all orientations side by side.", "While one sign of carrier conducts, the coefficient depends on how the relaxation time changes with energy, and not on its length. The second set of values has scattering in proportion to the density of states, which in doped crystals missed measurements by more, nearly always falling short, and sometimes had the wrong sign.", "Doping only moves the Fermi level in the static crystal's bands, which is crude at 10²¹ per cm³. Phonon drag and polarons are left out, and whether the crystal can be so doped or so heated isn't calculated.", "The remaining notes are on the crystal's structure and ground state.", "r²SCAN puts Cu's and Ag's filled d levels too high, so such a compound's gap is typically 0.6 to 1.1 eV too narrow, and can close."], "values": {"net_doping_per_cm3": [1e+18, 1e+19, 1e+20, 1e+21], "seebeck_coefficient_microvolt_per_K": {"300 K": [524, 329, 162, 68], "600 K": [656, 459, 271, 125], "900 K": [730, 532, 338, 166]}, "seebeck_coefficient_with_scattering_by_density_of_states_microvolt_per_K": {"300 K": [438, 244, 80, 27], "600 K": [554, 357, 172, 56], "900 K": [628, 431, 239, 88]}, "seebeck_coefficient_by_axis_microvolt_per_K": {"a": {"300 K": [502, 308, 145, 70], "600 K": [641, 444, 260, 122], "900 K": [718, 520, 327, 157]}, "b": {"300 K": [548, 352, 172, 47], "600 K": [651, 454, 261, 111], "900 K": [722, 524, 330, 164]}, "c": {"300 K": [549, 354, 183, 80], "600 K": [684, 486, 296, 139], "900 K": [752, 554, 359, 179]}}, "conductivity_over_relaxation_time_1e18_per_ohm_m_s": {"300 K": [0.032, 0.31, 2.8, 20], "600 K": [0.025, 0.25, 2.4, 20], "900 K": [0.021, 0.21, 2.1, 18]}, "conductivity_over_relaxation_time_by_axis_1e18_per_ohm_m_s": {"a": {"300 K": [0.051, 0.5, 4.0, 26], "600 K": [0.034, 0.34, 3.1, 25], "900 K": [0.027, 0.27, 2.6, 22]}, "b": {"300 K": [0.023, 0.23, 2.3, 14], "600 K": [0.019, 0.19, 1.8, 14], "900 K": [0.015, 0.15, 1.5, 13]}, "c": {"300 K": [0.022, 0.22, 2.2, 21], "600 K": [0.021, 0.21, 2.1, 21], "900 K": [0.02, 0.2, 2.0, 19]}}, "fermi_level_below_the_valence_band_top_eV": {"300 K": [-0.09, -0.03, 0.05, 0.19], "600 K": [-0.25, -0.13, -0.01, 0.17], "900 K": [-0.45, -0.27, -0.08, 0.13]}, "conductivity_mass_in_electron_masses": {"300 K": [0.89, 0.9, 1.0, 1.4], "600 K": [1.1, 1.1, 1.2, 1.4], "900 K": [1.3, 1.3, 1.4, 1.6]}, "seebeck_mass_in_electron_masses": {"300 K": [1.3, 1.3, 1.5, 2.3], "600 K": [1.8, 1.8, 1.9, 2.4], "900 K": [2.1, 2.1, 2.1, 2.4]}, "highest_power_factor_over_relaxation_time_1e10_W_per_m_K2_s": {"300 K": 9.5, "600 K": 31, "900 K": 50}, "doping_at_that_power_factor_per_cm3": {"300 K": 1e+21, "600 K": 1e+21, "900 K": 1e+21}, "seebeck_coefficient_at_that_power_factor_microvolt_per_K": {"300 K": 68, "600 K": 125, "900 K": 166}, "with_a_coefficient_of_at_least_100_microvolt_per_K": {"highest_power_factor_over_relaxation_time_1e10_W_per_m_K2_s": {"300 K": 8.9}, "doping_at_that_power_factor_per_cm3": {"300 K": 4e+20}, "seebeck_coefficient_at_that_power_factor_microvolt_per_K": {"300 K": 101}}, "gap_of_these_bands_eV": 2.24}, "structure": {"cell": {"a": 7.219, "b": 6.291, "c": 6.039}, "sites": [["Cu", "2a", 0, 0.1514, 0], ["Cu", "4b", 0.247, 0.3248, 0.4923], ["P", "2a", 0, 0.8256, 0.5026], ["S", "2a", 0, 0.1355, 0.6231], ["S", "2a", 0, 0.8213, 0.1581], ["S", "4b", 0.2372, 0.668, 0.6182]], "relaxed_in": "r²SCAN", "starting_structure": "a measured one from the Crystallography Open Database"}, "ground_state": {"method": "r²SCAN", "program": "dft", "energy_above_hull_meV_per_atom": 0, "magnetic_order": "none"}, "notes_on_the_results": {"notes": ["The bands are r²SCAN's, corrected by a fit to HSE06's own levels at 38 k-points. Near the edges the fit misses a point that is left out of it by about 4 meV, on average.", "The bands have a gap of 2.24 eV, against a gap of 1.39 eV in r²SCAN with spin–orbit coupling.", "Within 0.3 eV of their top, the valence bands have maxima at Γ (one valley), at the zone-boundary point k = (0, 0.5, 0) (one valley, 0.04 eV lower), at Γ (one valley, 0.09 eV lower), at Γ (one valley, 0.18 eV lower) and further off at other points. Here k is in the reciprocal axes of the conventional cell. Valleys with a barrier of under 15 meV between them count as one.", "The highest power factor is sought among the dopings of 10¹⁷ to 10²¹ per cm³ that give the coefficient the carriers' own sign, and leave the Fermi level within 0.5 eV of the gap. At 300, 600 and 900 K it is still rising at one of those limits. At 300 K its coefficient is under 100 μV/K in size, so the carriers' own conduction of heat would leave a poor thermoelectric."]}, "run_times": {"this_property": ["r²SCAN+SOC single point with band energies, 8 runs (16 atoms, 36 k-points): from 30 s (bands at 6 k-points) to 4.0 min (bands at 78 k-points) on 16 vCPUs (AMD EPYC), summing to 15 min.", "Gaussian-process model of a hybrid's correction to the bands, 3 runs: 2 to 3 s each on 4 vCPUs (AMD EPYC), summing to 8 s.", "HSE06+SOC single point with band energies, 5 runs (16 atoms, 3×3×3 k-mesh, bands at 6 k-points, light settings): 5.0 to 5.8 min each on 32 vCPUs (Intel Xeon), summing to 27 min.", "BoltzTraP2, band interpolation and Boltzmann transport (16 atoms, 22 bands, 279 irreducible k-points): 8 s on 4 vCPUs (AMD EPYC).", "BoltzTraP2, band interpolation and search for valleys (16 atoms, 22 bands, 279 irreducible k-points): 4 s on 4 vCPUs (AMD EPYC).", "Together these used 18 vCPU-hours."]}}